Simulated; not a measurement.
{"material": "ScAg on 6H-SiC(000-1)", "family": "contacts to silicon carbide", "design": {"semiconductor": "6H-SiC", "face": "(000-1)", "contact": "ScAg"}, "name": "ScAg on 6H-SiC(000-1)", "semiconductor": "6H-SiC", "semiconductor_face": "(000-1)", "contact": "ScAg", "contact_structure": "relaxed from COD 1509537", "contact_space_group": "Pm-3m", "spin": "none, so any magnetic order is left out", "terminating_element": null, "segregated_element": null, "method": "Periodic cells of alternating semiconductor and contact, each with two interfaces and its own orientation of the contact, which takes the strain. The learned potential PET-MAD chose each cell's endings and arrangement. Our DFT code then relaxed all but the semiconductor's middle in r²SCAN (PAW, 480 eV). A barrier joins r²SCAN's Fermi level to the bulk's HSE06 band edges through the electrostatic potential in that middle, with spin–orbit coupling in the valence edge. It is the named face's, and the interface energy is the mean of that face's and the opposite one's. The interface energy is against the bulk semiconductor and the strained contact, whose strain energy is the learned potential's, at the chemical potentials given, which are in the middle of any range that is left free, and against the pure element for any added atoms. That with no reservoir has each cell at the potentials that favour it least, of those that the two crystals allow. A relaxation has settled once its forces are under 0.12 eV/Å and the next step promises under 0.03 eV, or once they are under 0.35 eV/Å and two steps have gained under 0.03 eV.", "check_against_measurements": {"summary": "This method failed its comparison with measurements on such contacts. Against 8 published barriers of cleanly laid or reacted contacts on bare 6H-SiC, it was 0.39 eV off (root mean square), and 0.18 eV too high on average. Seven more, on oxygen-covered 3C-SiC, were 0.71 eV too low. Over all 15, the difference between two contacts was 0.51 eV off, which is worse than the 0.41 eV of predicting none, and had the right sign in only 12 of 23 pairs that differ by 0.2 eV or more. Most compounds, and interface energies, are unchecked. The calculated gaps are 0.11 to 0.14 eV under the measured ones in Hara's thesis (Kyoto University). So these values are this method's, and aren't known to be a real contact's.", "properties": {}}, "notes": ["on this polar face the barrier is rough, as the potential's slope in the semiconductor's middle is followed in a straight line to the face", "every interface is clean and at 0 K; the search lets the outer 3 to 4 Å of each crystal mix, which for a reactive metal can take up most or all of the contact, as that may be only 11 Å thick", "the search is short and can miss the lowest arrangement, and the barriers have no image lowering or band bending", "the k-mesh is shifted to leave out the zone's centre, so states at a band's very edge aren't sampled; a negative barrier means that the Fermi level lies in the band, and its size is rough", "VASP supplied the band edges' small steps from the k-mesh to the true extrema, and the spin–orbit shift", "the search could add or remove outer atoms, so the element that meets the contact needn't be the one that usually ends this face"], "electron_barrier_eV": 0.91, "hole_barrier_eV": 2.0, "hse06_band_gap_eV": 2.91, "interface_energy_J_per_m2": 0.96, "interface_energy_with_no_reservoir_J_per_m2": 1.05, "values_are": "means over the cells", "cells_without_a_result": 0, "barrier_standard_error_eV": 0.19, "barrier_standard_error_is": "from the 0.27 eV by which such a contact's cells usually scatter", "chemical_potentials_against_the_elements_eV": {"Si": -0.36, "C": -0.36, "Sc": -0.29, "Ag": -0.29}, "cells": [{"contact_face": "(110)", "contact_strains_percent": [6.1, -6.4], "area_angstrom2": 65.6, "formula": "C72Ag22Sc26Si72", "electron_barrier_eV": 0.89, "hole_barrier_eV": 2.02, "interface_energy_J_per_m2": 0.75, "rough_electron_barrier_at_the_opposite_face_eV": 0.85, "k_mesh": [4, 4, 1], "largest_force_eV_per_angstrom": 0.113, "relaxation_settled": true, "thickest_mixed_layer_angstrom": 0.0, "contact_atoms": 48, "contact_atoms_over_3.6_angstrom_from_the_semiconductors": 32, "structure_from_the_learned_potential": {"lattice_angstrom": [[-3.077, 5.329, 0.0], [-7.692, -7.993, 0.0], [1.708, 4.181, 37.2]], "species": ["Sc", "Sc", "Ag", "Ag", "Ag", "Sc", "Sc", "Ag", "Ag", "Ag", "Ag", "Sc", "Sc", "Sc", "Sc", "Sc", "Si", "Si", "Si", "Si", "Si", "Si", "Si", "Si", "C", "C", "C", "C", "C", "C", "C", "C", "Si", "Si", "Si", "Si", "Si", "Si", "Si", "Si", "C", "C", "C", "C", "C", "C", "C", "C", "Si", "Si", "Si", "Si", "Si", "Si", "Si", "Si", "C", "C", "C", "C", "C", "C", "C", "C", "Si", "Si", "Si", "Si", "Si", "Si", "Si", "Si", "C", "C", "C", "C", "C", "C", "C", "C", "Si", "Si", "Si", "Si", "Si", "Si", "Si", "Si", "C", "C", "C", "C", "C", "C", "C", "C", "Si", "Si", "Si", "Si", "Si", "Si", "Si", "Si", "C", "C", "C", "C", "C", "C", "C", "C", "Si", "Si", "Si", "Si", "Si", "Si", "Si", "Si", "C", "C", "C", "C", "C", "C", "C", "C", "Si", "Si", "Si", "Si", "Si", "Si", "Si", "Si", "C", "C", "C", "C", "C", "C", "C", "C", "Si", "Si", "Si", "Si", "Si", "Si", "Si", "Si", "C", "C", "C", "C", "C", "C", "C", "C", "Sc", "Sc", "Sc", "Sc", "Sc", "Ag", "Ag", "Ag", "Ag", "Ag", "Ag", "Ag", "Sc", "Sc", "Sc", "Sc", "Ag", "Ag", "Ag", "Ag", "Sc", "Sc", "Sc", "Sc", "Ag", "Ag", "Ag", "Ag", "Sc", "Sc", "Sc", "Sc"], "cartesian_positions_angstrom": [[-7.488, -8.008, -15.204], [-6.136, -5.054, -15.264], [-3.975, -3.213, -15.069], [-2.678, -0.54, -15.262], [-8.973, -5.195, -14.988], [-5.552, -0.64, -15.014], [-4.093, 2.228, -15.071], [-7.684, -2.451, -14.982], [-6.015, -1.997, -12.611], [-4.523, 0.727, -12.615], [-3.044, 3.63, -12.685], [-2.995, -1.869, -12.607], [-1.582, 0.907, -12.64], [-7.538, 0.765, -12.501], [-7.649, -4.408, -12.542], [-9.173, -1.748, -12.519], [-6.119, -3.521, -10.387], [-1.52, -0.882, -10.41], [-7.697, -6.212, -10.417], [-4.642, -0.86, -10.369], [-6.117, 1.771, -10.362], [-9.267, -3.588, -10.39], [-3.127, 1.795, -10.394], [-7.663, -0.926, -10.357], [-3.082, -1.758, -9.809], [-1.56, 0.907, -9.82], [-7.684, -4.43, -9.812], [-9.24, -1.795, -9.801], [-4.595, -4.448, -9.786], [-6.134, -1.774, -9.686], [-3.098, 3.55, -9.716], [-4.612, 0.892, -9.692], [-3.073, -1.77, -7.881], [-7.689, -4.435, -7.89], [-1.546, 0.896, -7.891], [-9.233, -1.781, -7.885], [-4.604, -4.442, -7.875], [-6.145, -1.775, -7.828], [-3.086, 3.554, -7.847], [-4.617, 0.89, -7.828], [-6.151, -5.33, -7.277], [-9.225, -5.326, -7.267], [-0.007, 0.011, -7.266], [-7.697, -2.666, -7.258], [-4.599, -2.668, -7.252], [-3.069, 0.001, -7.252], [-4.623, 2.67, -7.241], [-6.157, 0.002, -7.23], [-7.696, -2.666, -5.353], [-6.154, 0.001, -5.339], [-4.618, 2.67, -5.344], [-6.152, -5.327, -5.359], [-4.608, -2.667, -5.348], [-3.071, -0.002, -5.346], [-9.225, -5.33, -5.357], [-0.003, 0.006, -5.357], [-9.232, -1.774, -4.728], [-4.615, -4.44, -4.722], [-3.078, -1.775, -4.718], [-7.691, -4.441, -4.727], [-6.152, -1.78, -4.724], [-4.612, 0.889, -4.721], [-3.072, 3.556, -4.727], [-1.538, 0.891, -4.724], [-9.23, -1.776, -2.831], [-4.615, -4.441, -2.831], [-3.077, -1.776, -2.831], [-7.692, -4.441, -2.831], [-6.153, -1.776, -2.831], [-4.615, 0.888, -2.831], [-3.077, 3.553, -2.831], [-1.538, 0.888, -2.831], [-7.692, -6.217, -2.204], [-6.153, -3.553, -2.204], [-4.615, -0.888, -2.204], [-9.23, -3.553, -2.204], [-7.692, -0.888, -2.204], [-6.153, 1.776, -2.204], [-1.538, -0.888, -2.204], [-3.077, 1.776, -2.204], [-7.692, -6.217, -0.317], [-6.153, -3.553, -0.317], [-4.615, -0.888, -0.317], [-9.23, -3.553, -0.317], [-7.692, -0.888, -0.317], [-6.153, 1.776, -0.317], [-1.538, -0.888, -0.317], [-3.077, 1.776, -0.317], [-7.692, -2.664, 0.307], [-6.153, 0.0, 0.307], [-4.615, 2.664, 0.307], [-6.153, -5.329, 0.307], [-4.615, -2.664, 0.307], [-3.077, 0.0, 0.307], [-9.23, -5.329, 0.307], [0.0, 0.0, 0.307], [-7.692, -2.664, 2.2], [-6.153, 0.0, 2.2], [-4.615, 2.664, 2.2], [-6.153, -5.329, 2.2], [-4.615, -2.664, 2.2], [-3.077, 0.0, 2.2], [-9.23, -5.329, 2.2], [0.0, 0.0, 2.2], [-7.692, -6.217, 2.831], [-6.153, -3.553, 2.831], [-4.615, -0.888, 2.831], [-9.23, -3.553, 2.831], [-7.692, -0.888, 2.831], [-6.153, 1.776, 2.831], [-1.538, -0.888, 2.831], [-3.077, 1.776, 2.831], [-7.689, -6.219, 4.715], [-6.151, -3.554, 4.717], [-4.616, -0.889, 4.717], [-9.23, -3.556, 4.716], [-7.691, -0.892, 4.716], [-6.156, 1.772, 4.716], [-1.539, -0.889, 4.712], [-3.079, 1.772, 4.714], [-9.228, -1.781, 5.353], [-4.616, -4.448, 5.352], [-3.075, -1.778, 5.342], [-7.689, -4.44, 5.349], [-6.155, -1.778, 5.353], [-4.619, 0.887, 5.349], [-3.08, 3.548, 5.345], [-1.537, 0.889, 5.34], [-1.536, 0.889, 7.214], [-3.077, -1.777, 7.219], [-7.682, -4.437, 7.228], [-3.085, 3.546, 7.223], [-9.232, -1.787, 7.236], [-4.611, -4.453, 7.233], [-6.155, -1.778, 7.236], [-4.619, 0.886, 7.233], [-4.616, -2.671, 7.83], [-9.221, -5.323, 7.836], [-3.072, 0.005, 7.837], [-0.009, -0.008, 7.848], [-6.159, -5.341, 7.864], [-4.62, 2.661, 7.863], [-6.149, -0.007, 7.88], [-7.691, -2.669, 7.886], [-4.59, -2.684, 9.711], [-9.22, -5.316, 9.715], [-3.046, 0.007, 9.723], [-0.047, -0.035, 9.732], [-6.128, -5.37, 9.754], [-4.665, 2.685, 9.758], [-7.679, -2.633, 9.788], [-6.178, 0.021, 9.784], [-4.636, -4.438, 10.388], [-3.108, -1.751, 10.37], [-3.07, 3.54, 10.391], [-1.543, 0.922, 10.403], [-9.274, -1.819, 10.422], [-4.596, 0.885, 10.421], [-6.112, -1.788, 10.435], [-7.671, -4.439, 10.469], [-4.598, -0.87, 11.954], [-9.251, -3.565, 12.069], [-7.71, -6.263, 12.015], [-6.022, -3.626, 12.046], [-3.213, 1.927, 11.98], [-6.181, 1.885, 12.568], [-7.595, -1.012, 12.586], [-1.707, -0.544, 12.59], [-3.774, 0.47, 14.515], [-4.984, -2.23, 14.624], [-2.935, 4.993, 14.643], [-6.408, -5.468, 14.542], [-7.823, -2.777, 14.86], [-1.554, 2.23, 14.791], [-2.09, -2.089, 14.825], [-6.635, 0.347, 14.864], [-1.833, -0.035, 16.897], [-8.409, -4.17, 17.461], [-6.107, 2.31, 17.371], [-7.231, -1.328, 17.294], [-3.319, 2.76, 17.308], [-10.053, -1.648, 17.147], [-4.57, -0.398, 17.192], [-5.65, -3.907, 17.054], [-2.819, 4.464, 19.605], [-6.37, -5.165, 19.548], [-4.072, 1.579, 19.888], [-5.155, -2.311, 19.396], [-1.286, 1.851, 19.599], [-7.936, -2.531, 19.788], [-2.522, -1.211, 19.532], [-6.607, 0.501, 19.659]]}, "structure_relaxed_in_r2scan": {"lattice_angstrom": [[-3.077, 5.329, 0.0], [-7.692, -7.993, 0.0], [1.731, 4.186, 37.22]], "species": ["Sc", "Sc", "Ag", "Ag", "Ag", "Sc", "Sc", "Ag", "Ag", "Ag", "Ag", "Sc", "Sc", "Sc", "Sc", "Sc", "Si", "Si", "Si", "Si", "Si", "Si", "Si", "Si", "C", "C", "C", "C", "C", "C", "C", "C", "Si", "Si", "Si", "Si", "Si", "Si", "Si", "Si", "C", "C", "C", "C", "C", "C", "C", "C", "Si", "Si", "Si", "Si", "Si", "Si", "Si", "Si", "C", "C", "C", "C", "C", "C", "C", "C", "Si", "Si", "Si", "Si", "Si", "Si", "Si", "Si", "C", "C", "C", "C", "C", "C", "C", "C", "Si", "Si", "Si", "Si", "Si", "Si", "Si", "Si", "C", "C", "C", "C", "C", "C", "C", "C", "Si", "Si", "Si", "Si", "Si", "Si", "Si", "Si", "C", "C", "C", "C", "C", "C", "C", "C", "Si", "Si", "Si", "Si", "Si", "Si", "Si", "Si", "C", "C", "C", "C", "C", "C", "C", "C", "Si", "Si", "Si", "Si", "Si", "Si", "Si", "Si", "C", "C", "C", "C", "C", "C", "C", "C", "Si", "Si", "Si", "Si", "Si", "Si", "Si", "Si", "C", "C", "C", "C", "C", "C", "C", "C", "Sc", "Sc", "Sc", "Sc", "Sc", "Ag", "Ag", "Ag", "Ag", "Ag", "Ag", "Ag", "Sc", "Sc", "Sc", "Sc", "Ag", "Ag", "Ag", "Ag", "Sc", "Sc", "Sc", "Sc", "Ag", "Ag", "Ag", "Ag", "Sc", "Sc", "Sc", "Sc"], "cartesian_positions_angstrom": [[-7.51, -7.91, -15.204], [-6.172, -4.925, -15.272], [-3.926, -3.233, -15.059], [-2.657, -0.546, -15.246], [-9.027, -5.084, -15.055], [-5.48, -0.693, -15.06], [-4.105, 2.227, -15.094], [-7.716, -2.345, -15.015], [-5.97, -2.103, -12.686], [-4.506, 0.648, -12.693], [-3.0, 3.637, -12.725], [-2.955, -1.883, -12.577], [-1.639, 0.91, -12.675], [-7.5, 0.715, -12.5], [-7.656, -4.438, -12.565], [-9.152, -1.736, -12.516], [-6.12, -3.528, -10.413], [-1.524, -0.868, -10.414], [-7.695, -6.209, -10.415], [-4.645, -0.872, -10.405], [-6.126, 1.77, -10.367], [-9.264, -3.596, -10.4], [-3.118, 1.792, -10.42], [-7.669, -0.932, -10.37], [-3.078, -1.762, -9.799], [-1.55, 0.908, -9.794], [-7.682, -4.435, -9.794], [-9.241, -1.802, -9.792], [-4.598, -4.455, -9.774], [-6.137, -1.779, -9.694], [-3.1, 3.548, -9.722], [-4.614, 0.889, -9.708], [-3.077, -1.772, -7.882], [-7.688, -4.438, -7.889], [-1.545, 0.895, -7.886], [-9.231, -1.783, -7.886], [-4.604, -4.446, -7.875], [-6.144, -1.776, -7.839], [-3.085, 3.553, -7.855], [-4.616, 0.889, -7.842], [-6.15, -5.331, -7.266], [-9.225, -5.325, -7.257], [-0.004, 0.009, -7.256], [-7.694, -2.667, -7.251], [-4.603, -2.67, -7.245], [-3.071, 0.001, -7.248], [-4.621, 2.67, -7.238], [-6.152, 0.001, -7.227], [-7.694, -2.666, -5.353], [-6.154, 0.001, -5.342], [-4.617, 2.668, -5.346], [-6.152, -5.33, -5.359], [-4.609, -2.667, -5.349], [-3.072, -0.0, -5.35], [-9.227, -5.328, -5.356], [-0.001, 0.005, -5.355], [-9.231, -1.776, -4.724], [-4.617, -4.442, -4.718], [-3.077, -1.775, -4.716], [-7.691, -4.442, -4.724], [-6.153, -1.78, -4.721], [-4.613, 0.889, -4.719], [-3.075, 3.555, -4.724], [-1.538, 0.89, -4.721], [-9.23, -1.776, -2.831], [-4.615, -4.441, -2.831], [-3.077, -1.776, -2.831], [-7.692, -4.441, -2.831], [-6.153, -1.776, -2.831], [-4.615, 0.888, -2.831], [-3.077, 3.553, -2.831], [-1.538, 0.888, -2.831], [-7.692, -6.217, -2.204], [-6.153, -3.553, -2.204], [-4.615, -0.888, -2.204], [-9.23, -3.553, -2.204], [-7.692, -0.888, -2.204], [-6.153, 1.776, -2.204], [-1.538, -0.888, -2.204], [-3.077, 1.776, -2.204], [-7.692, -6.217, -0.317], [-6.153, -3.553, -0.317], [-4.615, -0.888, -0.317], [-9.23, -3.553, -0.317], [-7.692, -0.888, -0.317], [-6.153, 1.776, -0.317], [-1.538, -0.888, -0.317], [-3.077, 1.776, -0.317], [-7.692, -2.664, 0.307], [-6.153, 0.0, 0.307], [-4.615, 2.664, 0.307], [-6.153, -5.329, 0.307], [-4.615, -2.664, 0.307], [-3.077, 0.0, 0.307], [-9.23, -5.329, 0.307], [0.0, 0.0, 0.307], [-7.692, -2.664, 2.2], [-6.153, 0.0, 2.2], [-4.615, 2.664, 2.2], [-6.153, -5.329, 2.2], [-4.615, -2.664, 2.2], [-3.077, 0.0, 2.2], [-9.23, -5.329, 2.2], [0.0, 0.0, 2.2], [-7.692, -6.217, 2.831], [-6.153, -3.553, 2.831], [-4.615, -0.888, 2.831], [-9.23, -3.553, 2.831], [-7.692, -0.888, 2.831], [-6.153, 1.776, 2.831], [-1.538, -0.888, 2.831], [-3.077, 1.776, 2.831], [-7.687, -6.218, 4.719], [-6.149, -3.553, 4.72], [-4.615, -0.889, 4.719], [-9.227, -3.556, 4.719], [-7.69, -0.892, 4.718], [-6.152, 1.773, 4.718], [-1.535, -0.89, 4.715], [-3.077, 1.773, 4.716], [-9.225, -1.781, 5.353], [-4.612, -4.447, 5.349], [-3.072, -1.777, 5.34], [-7.685, -4.439, 5.35], [-6.154, -1.777, 5.351], [-4.615, 0.886, 5.349], [-3.074, 3.548, 5.346], [-1.534, 0.889, 5.339], [-1.531, 0.886, 7.22], [-3.071, -1.776, 7.222], [-7.681, -4.441, 7.237], [-3.074, 3.546, 7.232], [-9.227, -1.787, 7.243], [-4.609, -4.45, 7.238], [-6.149, -1.777, 7.241], [-4.614, 0.884, 7.239], [-4.608, -2.666, 7.832], [-9.213, -5.329, 7.849], [-3.066, 0.004, 7.84], [-0.002, -0.008, 7.848], [-6.155, -5.34, 7.867], [-4.612, 2.662, 7.86], [-6.146, -0.006, 7.879], [-7.683, -2.67, 7.89], [-4.585, -2.682, 9.716], [-9.224, -5.328, 9.737], [-3.045, 0.003, 9.73], [-0.036, -0.032, 9.736], [-6.121, -5.365, 9.76], [-4.659, 2.687, 9.752], [-7.676, -2.641, 9.795], [-6.176, 0.017, 9.786], [-4.63, -4.438, 10.383], [-3.097, -1.755, 10.378], [-3.064, 3.537, 10.378], [-1.536, 0.903, 10.401], [-9.266, -1.82, 10.427], [-4.592, 0.88, 10.407], [-6.108, -1.796, 10.428], [-7.666, -4.442, 10.481], [-4.635, -0.852, 11.971], [-9.275, -3.583, 12.099], [-7.731, -6.238, 12.024], [-5.995, -3.634, 12.083], [-3.284, 1.978, 12.01], [-6.205, 1.928, 12.647], [-7.606, -1.019, 12.666], [-1.745, -0.441, 12.656], [-3.86, 0.54, 14.511], [-5.031, -2.198, 14.614], [-2.917, 4.93, 14.69], [-6.448, -5.439, 14.547], [-7.815, -2.81, 14.897], [-1.554, 2.178, 14.782], [-2.178, -1.989, 14.879], [-6.678, 0.372, 14.915], [-1.858, 0.022, 16.934], [-8.418, -4.173, 17.46], [-6.127, 2.362, 17.41], [-7.24, -1.325, 17.32], [-3.343, 2.784, 17.317], [-10.057, -1.644, 17.161], [-4.577, -0.382, 17.224], [-5.661, -3.878, 17.114], [-2.79, 4.476, 19.601], [-6.322, -5.198, 19.624], [-4.046, 1.583, 19.906], [-5.148, -2.276, 19.432], [-1.299, 1.889, 19.614], [-7.902, -2.559, 19.801], [-2.498, -1.197, 19.564], [-6.584, 0.534, 19.657]]}}, {"contact_face": "(111)", "contact_strains_percent": [-2.7, -2.7], "area_angstrom2": 57.4, "formula": "C63Ag20Sc21Si63", "electron_barrier_eV": 0.93, "hole_barrier_eV": 1.98, "interface_energy_J_per_m2": 1.18, "rough_electron_barrier_at_the_opposite_face_eV": 1.07, "k_mesh": [4, 4, 1], "largest_force_eV_per_angstrom": 0.073, "relaxation_settled": true, "thickest_mixed_layer_angstrom": 0.0, "contact_atoms": 41, "contact_atoms_over_3.6_angstrom_from_the_semiconductors": 27, "structure_from_the_learned_potential": {"lattice_angstrom": [[6.153, 5.329, 0.0], [-7.692, 2.664, 0.0], [-0.689, 3.191, 36.987]], "species": ["Sc", "Sc", "Sc", "Ag", "Ag", "Ag", "Sc", "Ag", "Sc", "Sc", "Ag", "Ag", "Sc", "Si", "Si", "Si", "Si", "Si", "Si", "Si", "C", "C", "C", "C", "C", "C", "C", "Si", "Si", "Si", "Si", "Si", "Si", "Si", "C", "C", "C", "C", "C", "C", "C", "Si", "Si", "Si", "Si", "Si", "Si", "Si", "C", "C", "C", "C", "C", "C", "C", "Si", "Si", "Si", "Si", "Si", "Si", "Si", "C", "C", "C", "C", "C", "C", "C", "Si", "Si", "Si", "Si", "Si", "Si", "Si", "C", "C", "C", "C", "C", "C", "C", "Si", "Si", "Si", "Si", "Si", "Si", "Si", "C", "C", "C", "C", "C", "C", "C", "Si", "Si", "Si", "Si", "Si", "Si", "Si", "C", "C", "C", "C", "C", "C", "C", "Si", "Si", "Si", "Si", "Si", "Si", "Si", "C", "C", "C", "C", "C", "C", "C", "Si", "Si", "Si", "Si", "Si", "Si", "Si", "C", "C", "C", "C", "C", "C", "C", "Sc", "Sc", "Sc", "Sc", "Sc", "Ag", "Ag", "Ag", "Ag", "Ag", "Sc", "Sc", "Sc", "Ag", "Ag", "Ag", "Sc", "Sc", "Sc", "Ag", "Ag", "Ag", "Sc", "Sc", "Sc", "Ag", "Ag", "Ag"], "cartesian_positions_angstrom": [[-0.889, 5.204, -15.51], [2.847, 5.947, -15.377], [1.719, 2.306, -15.319], [4.371, 3.583, -14.808], [-1.18, 2.48, -14.835], [0.502, 7.54, -14.752], [-3.109, 3.589, -12.887], [-1.354, 6.267, -12.704], [-1.403, 0.792, -12.602], [0.034, 3.628, -12.522], [1.66, 6.196, -12.6], [-6.126, 3.731, -12.525], [3.06, 3.606, -12.429], [-1.579, 4.463, -10.428], [-3.088, 1.774, -10.437], [0.039, 1.774, -10.379], [-4.628, 4.401, -10.388], [4.658, 4.432, -10.374], [1.532, 4.498, -10.358], [-0.015, 7.099, -10.36], [3.078, 3.548, -9.811], [-0.013, 3.574, -9.814], [-1.53, 0.897, -9.811], [-3.084, 3.539, -9.792], [-1.531, 6.207, -9.714], [1.538, 6.251, -9.716], [-6.15, 3.537, -9.708], [3.078, 3.551, -7.888], [-0.003, 3.562, -7.889], [-1.535, 0.89, -7.887], [-3.08, 3.55, -7.877], [-1.534, 6.216, -7.841], [-6.152, 3.547, -7.837], [1.538, 6.229, -7.841], [-1.537, 2.666, -7.273], [1.536, 2.672, -7.268], [3.083, 5.327, -7.268], [-3.081, 5.325, -7.261], [0.003, 5.326, -7.244], [6.147, 5.332, -7.245], [-4.608, 2.67, -7.233], [-4.61, 2.667, -5.339], [-3.079, 5.327, -5.353], [-1.536, 2.665, -5.358], [0.002, 5.326, -5.345], [-0.003, 0.003, -5.345], [1.538, 2.669, -5.356], [3.081, 5.327, -5.356], [-6.153, 3.556, -4.724], [3.076, 3.552, -4.726], [-3.071, 3.553, -4.723], [-1.539, 6.217, -4.725], [-1.54, 0.89, -4.725], [-0.0, 3.551, -4.724], [1.542, 6.215, -4.724], [-6.153, 3.553, -2.831], [3.077, 3.553, -2.831], [-3.077, 3.553, -2.831], [-1.538, 6.217, -2.831], [-1.538, 0.888, -2.831], [0.0, 3.553, -2.831], [1.538, 6.217, -2.831], [0.0, 1.776, -2.204], [1.538, 4.441, -2.204], [-4.615, 4.441, -2.204], [4.615, 4.441, -2.204], [-3.077, 1.776, -2.204], [-1.538, 4.441, -2.204], [0.0, 7.105, -2.204], [0.0, 1.776, -0.317], [1.538, 4.441, -0.317], [-4.615, 4.441, -0.317], [4.615, 4.441, -0.317], [-3.077, 1.776, -0.317], [-1.538, 4.441, -0.317], [0.0, 7.105, -0.317], [-4.615, 2.664, 0.307], [-3.077, 5.329, 0.307], [-1.538, 2.664, 0.307], [0.0, 5.329, 0.307], [0.0, 0.0, 0.307], [1.538, 2.664, 0.307], [3.077, 5.329, 0.307], [-4.615, 2.664, 2.2], [-3.077, 5.329, 2.2], [-1.538, 2.664, 2.2], [0.0, 5.329, 2.2], [0.0, 0.0, 2.2], [1.538, 2.664, 2.2], [3.077, 5.329, 2.2], [0.0, 1.776, 2.831], [1.538, 4.441, 2.831], [-4.615, 4.441, 2.831], [4.615, 4.441, 2.831], [-3.077, 1.776, 2.831], [-1.538, 4.441, 2.831], [0.0, 7.105, 2.831], [-0.0, 1.775, 4.715], [1.538, 4.436, 4.715], [-4.612, 4.44, 4.714], [4.615, 4.441, 4.716], [-3.078, 1.776, 4.714], [-1.537, 4.439, 4.718], [-0.001, 7.102, 4.713], [-6.15, 3.55, 5.341], [3.08, 3.55, 5.348], [-3.075, 3.552, 5.352], [-1.54, 6.216, 5.351], [-1.542, 0.89, 5.348], [0.0, 3.548, 5.353], [1.538, 6.213, 5.342], [1.536, 6.208, 7.215], [-6.146, 3.551, 7.213], [3.08, 3.544, 7.227], [-1.544, 6.22, 7.23], [-1.549, 0.901, 7.228], [-3.07, 3.546, 7.231], [-0.002, 3.545, 7.235], [-0.004, 0.017, 7.829], [1.55, 2.658, 7.847], [-4.61, 2.649, 7.846], [-0.002, 5.332, 7.849], [3.068, 5.318, 7.854], [-3.079, 5.32, 7.875], [-1.542, 2.667, 7.884], [-0.006, 0.074, 9.697], [1.543, 2.643, 9.732], [-4.566, 2.642, 9.729], [3.046, 5.328, 9.74], [-0.047, 5.305, 9.731], [-3.035, 5.292, 9.77], [-1.508, 2.69, 9.802], [0.039, 3.551, 10.379], [-1.542, 6.278, 10.362], [-6.105, 3.545, 10.386], [-1.582, 0.898, 10.404], [-3.074, 3.527, 10.466], [3.077, 3.537, 10.459], [1.528, 6.194, 10.452], [4.665, 4.479, 11.897], [-0.018, 7.12, 11.868], [1.338, 4.366, 12.047], [-4.55, 4.439, 12.101], [-2.881, 1.872, 12.257], [0.173, 1.632, 12.443], [-1.464, 5.495, 13.73], [3.389, 3.953, 14.321], [-5.026, 2.253, 14.284], [-0.898, 2.918, 14.51], [-0.253, 0.143, 14.902], [0.989, 4.959, 15.32], [-3.349, 4.132, 15.355], [1.588, 2.173, 15.986], [-2.77, 1.258, 15.972], [-1.458, 5.845, 16.656], [-5.326, 2.256, 17.163], [3.519, 4.038, 17.332], [-0.922, 3.152, 17.388], [1.027, 5.027, 18.617], [-3.51, 4.053, 18.552], [-0.315, 0.449, 17.895], [1.516, 2.343, 19.3], [-2.78, 1.318, 19.321], [-1.629, 5.926, 19.398], [-5.538, 2.293, 19.843], [3.508, 4.075, 20.667], [-0.991, 3.335, 20.568]]}, "structure_relaxed_in_r2scan": {"lattice_angstrom": [[6.153, 5.329, 0.0], [-7.692, 2.664, 0.0], [-0.794, 3.212, 37.065]], "species": ["Sc", "Sc", "Sc", "Ag", "Ag", "Ag", "Sc", "Ag", "Sc", "Sc", "Ag", "Ag", "Sc", "Si", "Si", "Si", "Si", "Si", "Si", "Si", "C", "C", "C", "C", "C", "C", "C", "Si", "Si", "Si", "Si", "Si", "Si", "Si", "C", "C", "C", "C", "C", "C", "C", "Si", "Si", "Si", "Si", "Si", "Si", "Si", "C", "C", "C", "C", "C", "C", "C", "Si", "Si", "Si", "Si", "Si", "Si", "Si", "C", "C", "C", "C", "C", "C", "C", "Si", "Si", "Si", "Si", "Si", "Si", "Si", "C", "C", "C", "C", "C", "C", "C", "Si", "Si", "Si", "Si", "Si", "Si", "Si", "C", "C", "C", "C", "C", "C", "C", "Si", "Si", "Si", "Si", "Si", "Si", "Si", "C", "C", "C", "C", "C", "C", "C", "Si", "Si", "Si", "Si", "Si", "Si", "Si", "C", "C", "C", "C", "C", "C", "C", "Si", "Si", "Si", "Si", "Si", "Si", "Si", "C", "C", "C", "C", "C", "C", "C", "Sc", "Sc", "Sc", "Sc", "Sc", "Ag", "Ag", "Ag", "Ag", "Ag", "Sc", "Sc", "Sc", "Ag", "Ag", "Ag", "Sc", "Sc", "Sc", "Ag", "Ag", "Ag", "Sc", "Sc", "Sc", "Ag", "Ag", "Ag"], "cartesian_positions_angstrom": [[-0.906, 5.248, -15.598], [3.01, 5.974, -15.463], [1.79, 2.214, -15.46], [4.36, 3.538, -14.827], [-1.061, 2.472, -14.821], [0.618, 7.492, -14.824], [-3.106, 3.569, -13.07], [-1.306, 6.31, -12.764], [-1.448, 0.835, -12.53], [0.001, 3.651, -12.511], [1.721, 6.133, -12.674], [-6.176, 3.739, -12.631], [3.09, 3.557, -12.408], [-1.623, 4.441, -10.451], [-3.095, 1.812, -10.45], [0.046, 1.787, -10.401], [-4.6, 4.376, -10.411], [4.657, 4.426, -10.368], [1.537, 4.502, -10.369], [-0.034, 7.095, -10.401], [3.073, 3.542, -9.808], [-0.014, 3.582, -9.809], [-1.53, 0.899, -9.811], [-3.088, 3.539, -9.703], [-1.541, 6.194, -9.709], [1.53, 6.255, -9.725], [-6.149, 3.535, -9.715], [3.074, 3.548, -7.896], [-0.008, 3.564, -7.896], [-1.537, 0.893, -7.897], [-3.083, 3.547, -7.845], [-1.539, 6.21, -7.846], [-6.151, 3.546, -7.849], [1.532, 6.233, -7.854], [-1.533, 2.663, -7.252], [1.532, 2.671, -7.262], [3.078, 5.328, -7.267], [-3.087, 5.329, -7.238], [0.001, 5.326, -7.235], [6.144, 5.331, -7.243], [-4.617, 2.666, -7.212], [-4.616, 2.665, -5.337], [-3.082, 5.331, -5.349], [-1.535, 2.663, -5.356], [-0.001, 5.325, -5.348], [-0.005, 0.003, -5.352], [1.536, 2.669, -5.36], [3.078, 5.328, -5.362], [-6.157, 3.556, -4.717], [3.073, 3.555, -4.72], [-3.073, 3.554, -4.715], [-1.539, 6.218, -4.718], [-1.542, 0.889, -4.719], [-0.001, 3.55, -4.717], [1.539, 6.214, -4.716], [-6.153, 3.553, -2.831], [3.077, 3.553, -2.831], [-3.077, 3.553, -2.831], [-1.538, 6.217, -2.831], [-1.538, 0.888, -2.831], [0.0, 3.553, -2.831], [1.538, 6.217, -2.831], [0.0, 1.776, -2.204], [1.538, 4.441, -2.204], [-4.615, 4.441, -2.204], [4.615, 4.441, -2.204], [-3.077, 1.776, -2.204], [-1.538, 4.441, -2.204], [0.0, 7.105, -2.204], [0.0, 1.776, -0.317], [1.538, 4.441, -0.317], [-4.615, 4.441, -0.317], [4.615, 4.441, -0.317], [-3.077, 1.776, -0.317], [-1.538, 4.441, -0.317], [0.0, 7.105, -0.317], [-4.615, 2.664, 0.307], [-3.077, 5.329, 0.307], [-1.538, 2.664, 0.307], [0.0, 5.329, 0.307], [0.0, 0.0, 0.307], [1.538, 2.664, 0.307], [3.077, 5.329, 0.307], [-4.615, 2.664, 2.2], [-3.077, 5.329, 2.2], [-1.538, 2.664, 2.2], [0.0, 5.329, 2.2], [0.0, 0.0, 2.2], [1.538, 2.664, 2.2], [3.077, 5.329, 2.2], [0.0, 1.776, 2.831], [1.538, 4.441, 2.831], [-4.615, 4.441, 2.831], [4.615, 4.441, 2.831], [-3.077, 1.776, 2.831], [-1.538, 4.441, 2.831], [0.0, 7.105, 2.831], [0.001, 1.775, 4.719], [1.541, 4.436, 4.719], [-4.61, 4.439, 4.717], [4.616, 4.442, 4.719], [-3.075, 1.776, 4.717], [-1.535, 4.439, 4.72], [0.002, 7.102, 4.717], [-6.148, 3.549, 5.338], [3.083, 3.549, 5.345], [-3.072, 3.551, 5.348], [-1.538, 6.217, 5.347], [-1.54, 0.889, 5.347], [0.002, 3.549, 5.35], [1.542, 6.213, 5.339], [1.543, 6.208, 7.222], [-6.139, 3.55, 7.222], [3.085, 3.543, 7.233], [-1.538, 6.221, 7.236], [-1.544, 0.899, 7.238], [-3.062, 3.543, 7.239], [0.003, 3.543, 7.243], [0.003, 0.016, 7.833], [1.557, 2.654, 7.846], [-4.604, 2.647, 7.847], [0.005, 5.334, 7.84], [3.072, 5.315, 7.856], [-3.072, 5.32, 7.868], [-1.534, 2.664, 7.882], [-0.002, 0.066, 9.709], [1.539, 2.636, 9.737], [-4.562, 2.644, 9.738], [3.064, 5.33, 9.751], [-0.035, 5.297, 9.723], [-3.033, 5.292, 9.766], [-1.503, 2.678, 9.812], [0.042, 3.552, 10.36], [-1.534, 6.273, 10.356], [-6.106, 3.54, 10.385], [-1.567, 0.886, 10.396], [-3.068, 3.529, 10.446], [3.093, 3.533, 10.443], [1.535, 6.19, 10.44], [4.661, 4.492, 11.919], [-0.008, 7.099, 11.855], [1.352, 4.335, 12.02], [-4.529, 4.425, 12.091], [-2.844, 1.87, 12.308], [0.313, 1.528, 12.764], [-1.433, 5.584, 13.814], [3.368, 4.022, 14.331], [-5.111, 2.34, 14.295], [-0.962, 2.983, 14.58], [-0.332, 0.154, 15.099], [0.994, 4.987, 15.32], [-3.428, 4.197, 15.361], [1.539, 2.208, 16.182], [-2.839, 1.316, 16.017], [-1.489, 5.828, 16.743], [-5.372, 2.249, 17.22], [3.506, 4.095, 17.388], [-0.984, 3.148, 17.44], [0.962, 5.046, 18.623], [-3.541, 4.087, 18.519], [-0.318, 0.45, 18.046], [1.508, 2.384, 19.334], [-2.85, 1.33, 19.351], [-1.639, 5.933, 19.467], [-5.571, 2.331, 19.911], [3.508, 4.09, 20.676], [-1.037, 3.317, 20.552]]}}], "notes_on_the_results": {"notes": ["the search could add or remove atoms at the chemical potentials given, as if from a reservoir, and the interface energy includes what that gained; had the two crystals been their only source, with pure elements left over, the same cells would give 1.05 J/m², or less if those elements reacted in turn"]}, "run_times": ["structure search with the learned potential PET-MAD, 3 runs (167 to 201 atoms): 725 to 786 s each on 16 vCPUs (AMD EPYC).", "r²SCAN relaxation in our DFT code, 2 runs (167 to 192 atoms): 193 to 234 s each on 16 vCPUs (Intel Xeon).", "r²SCAN single point in our DFT code (192 atoms): 1,131 s on 16 vCPUs (Intel Xeon).", "r²SCAN single point in our DFT code (167 atoms): 191 s on 16 vCPUs (Intel Xeon)."]}